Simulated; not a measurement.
{"material": "amorphous SiO₂/largely crystalline HfO₂ with an oxide layer of 50% Ba and 50% Mg", "family": "dipole layers between amorphous silica and largely crystalline hafnia", "design": {"dopant": "Ba", "codopant": "Mg", "share": 50}, "added_cations_1e14_per_cm2": {"Ba": 3.63, "Mg": 3.63}, "method": "Learned potentials made this structure. NEP89 quenched the two films, and PET-MAD relaxed them, and then, with every mass set to 25 u, melted the middle of the stack at 5000 K, held it at 3200 K for 4.5 ps, cooled it to 1400 K in 9 ps and then to 100 K, and relaxed it. r²SCAN at 500 eV (PAW, Γ point, dipole correction) then relaxed it for up to 12 steps, towards 0.12 eV/Å. Atoms tagged 0 stayed where the potentials put them, and those tagged 2 moved as one body. The undoped stacks' and crystalline oxides' values were calculated beforehand in the DFT code, with the same PAW files. A threshold shift is the vacuum step of a blank, which is the same stack with a layer of HfO₂, less this stack's.", "check_against_measurements": "This method missed its check: for six elements, differences between mean shifts were 0.32 V off, where 0.25 was allowed and predicting no change gives 0.44. That supports a large change's direction, and not its size. The other quantities are unchecked. No measured shift was compared for Ba.", "limits": "There is no silicon channel, gate metal or fixed charge, and the layer was put at the interface by hand. The potentials have no explicit long-range electrostatics. PET-MAD's energies favour large dipoles more than r²SCAN's do, so it probably exaggerates differences between layers. The slab's free faces can set its gap. The melt's height is fixed by an assumed volume for each oxide, which the added thickness mostly repeats.", "note": "This is one small glass. Its step scatters from glass to glass by 0.6 to 1.2 V, depending on the layer, so only the mean of many is a prediction. A state's shares are as the DFT code divides it among the atoms, and another division would give other shares.", "zero_of_the_shifts": "The blank only adds HfO₂ to HfO₂, which should shift nothing, yet its vacuum step lies 0.26 ± 0.05 V from that of the stack with no layer, for an unknown cause. So the zero of these shifts is unsure by about that much, and those from the blank were mostly more negative than the measured ones.", "threshold_shift_of_all_cells_V": {"mean": -0.983, "standard_error": 0.074, "cells": 128, "mean_from_the_stack_with_no_layer": -0.718}, "r2SCAN": {"vacuum_step_hafnia_less_silica_eV": -0.181, "slab_gap_eV": 3.882, "highest_filled_state_shares": {"O": 0.95, "Si": 0.0, "Hf": 0.05, "Ba": 0.0, "Mg": 0.0}, "lowest_empty_state_shares": {"O": 0.59, "Si": 0.09, "Hf": 0.09, "Ba": 0.16, "Mg": 0.06}, "threshold_shift_V": -1.463, "largest_force_left_eV_per_angstrom": 0.397, "dopants": {"Ba": {"effective_coordination_number": 5.45, "oxygen_bond_angstrom": 2.712, "share_of_its_oxygens_on_Si": 0.65, "share_of_its_oxygens_on_Hf": 0.4}, "Mg": {"effective_coordination_number": 3.82, "oxygen_bond_angstrom": 1.976, "share_of_its_oxygens_on_Si": 0.4, "share_of_its_oxygens_on_Hf": 0.6}}, "Si_O_Si_bridges": 43, "oxygens_on_one_Si": 10, "O_O_bonds": 0}, "structure_from_the_learned_potentials": {"cell_angstrom": [10.5, 10.5, 29.0], "elements": "O Si Si O O Si Si O O Si O O Si O O O O O Si O O O O O O O O O Si O O Si O O O Si Si O O O Si O O O Si O O Si O O Si Si Si O Si O O O O Si O O Si Si Si O Si Si O O O O O O Hf O Hf Hf O O O O Hf Hf O Hf O O O O O O Hf Hf O O Hf Hf O O Hf O O Hf Hf O O O O Hf Hf O O Hf O O Hf O O O O O Hf O O Hf O Hf O Hf O O O O Hf O O O Hf O O O O Hf O O O Ba Mg O Mg Ba Mg O O Mg O O Ba Ba", "tags": "0111010000010110100011110101010100000000111101111010001110010101110110011122112221212211122212112211221222211112112111221212121112222212112211211111111111111111", "positions_angstrom": [[0.079, 10.281, 7.743], [6.169, 3.321, 15.89], [7.914, 5.5, 10.65], [0.909, 3.47, 9.83], [1.404, 2.57, 7.54], [6.668, 3.092, 9.256], [5.028, 10.358, 7.108], [2.867, 2.865, 5.429], [10.083, 4.404, 7.763], [9.795, 4.608, 6.152], [2.537, 8.238, 8.512], [3.661, 2.406, 12.075], [1.362, 2.436, 5.918], [8.454, 8.277, 11.968], [5.249, 0.483, 11.118], [9.0, 10.304, 5.584], [10.158, 2.708, 11.905], [5.268, 10.115, 8.687], [1.043, 3.939, 8.339], [8.203, 4.44, 5.8], [8.64, 9.23, 9.369], [8.053, 6.848, 9.793], [7.768, 2.367, 10.251], [1.02, 9.224, 10.111], [4.459, 1.349, 6.804], [8.289, 1.129, 12.596], [0.972, 0.906, 5.528], [3.679, 8.999, 10.665], [0.024, 10.211, 6.106], [9.405, 4.919, 10.876], [4.045, 9.175, 6.575], [4.181, 1.712, 10.718], [6.815, 3.069, 7.584], [0.403, 8.743, 5.585], [2.076, 5.134, 7.945], [9.358, 0.05, 8.796], [3.682, 5.298, 8.166], [0.218, 3.483, 5.391], [10.279, 6.094, 5.702], [7.656, 1.917, 5.465], [2.581, 5.835, 11.068], [2.02, 10.32, 12.314], [7.333, 5.875, 12.151], [2.915, 0.88, 10.053], [0.621, 7.326, 6.325], [3.646, 5.343, 9.831], [1.923, 3.674, 16.245], [5.088, 9.621, 10.199], [6.32, 8.682, 10.605], [2.228, 7.192, 6.114], [2.327, 9.972, 10.803], [4.264, 2.882, 6.275], [7.805, 0.562, 6.329], [8.265, 0.832, 7.875], [8.928, 1.73, 11.252], [5.166, 2.599, 9.742], [6.849, 4.618, 9.811], [6.435, 10.212, 6.325], [4.238, 3.925, 7.533], [7.81, 7.227, 13.094], [4.31, 6.599, 7.413], [1.389, 6.676, 10.284], [3.308, 7.849, 7.123], [0.23, 4.048, 11.161], [1.155, 7.857, 9.198], [1.516, 4.73, 11.855], [7.058, 3.302, 6.013], [7.896, 8.312, 10.433], [3.489, 6.294, 12.265], [5.545, 3.432, 5.396], [0.199, 7.421, 7.909], [9.76, 0.864, 10.142], [9.765, 7.309, 19.997], [4.498, 7.275, 20.017], [4.221, 3.79, 22.083], [0.339, 3.793, 23.558], [5.901, 9.157, 19.362], [3.195, 7.355, 18.484], [5.636, 5.545, 21.6], [3.107, 5.54, 21.795], [2.781, 0.289, 23.606], [6.517, 2.097, 14.845], [6.885, 2.039, 23.184], [0.724, 5.448, 19.429], [8.358, 5.541, 21.795], [6.886, 9.039, 23.184], [6.749, 2.943, 17.39], [9.658, 0.218, 19.775], [9.766, 3.813, 19.963], [8.03, 7.289, 23.607], [5.59, 3.793, 23.555], [5.634, 2.043, 21.598], [3.287, 3.982, 17.642], [1.636, 9.038, 23.185], [1.087, 1.316, 14.586], [1.729, 0.312, 19.927], [1.635, 5.539, 23.186], [4.222, 7.291, 22.085], [9.032, 0.422, 15.934], [9.463, 3.319, 15.239], [1.635, 2.04, 23.183], [0.34, 0.293, 23.557], [1.254, 1.142, 17.578], [9.473, 3.79, 22.083], [9.472, 7.292, 22.084], [0.339, 7.295, 23.56], [0.385, 2.044, 21.6], [2.117, 9.006, 17.93], [9.895, 8.893, 17.879], [8.526, 7.289, 18.482], [5.829, 5.564, 19.52], [3.108, 9.039, 21.795], [9.484, 2.212, 17.945], [8.401, 3.921, 18.385], [8.031, 0.289, 23.606], [1.705, 3.602, 19.142], [0.529, 2.372, 16.125], [4.482, 3.922, 19.861], [2.78, 7.287, 23.608], [3.107, 2.042, 21.794], [7.398, 8.868, 17.74], [8.357, 9.041, 21.795], [0.721, 9.095, 19.511], [2.781, 3.79, 23.609], [6.513, 7.904, 13.748], [9.471, 0.291, 22.082], [4.581, 0.256, 19.919], [5.578, 2.121, 19.368], [6.926, 0.545, 18.952], [4.221, 0.291, 22.083], [5.589, 0.295, 23.556], [0.386, 5.545, 21.601], [8.358, 2.042, 21.794], [5.589, 7.294, 23.559], [8.638, 0.107, 17.891], [0.386, 9.044, 21.599], [7.002, 7.389, 19.799], [4.046, 2.066, 18.074], [6.886, 5.539, 23.185], [5.636, 9.044, 21.6], [4.547, 5.739, 17.898], [7.01, 3.79, 19.778], [8.031, 3.789, 23.608], [0.554, 1.917, 19.43], [9.741, 5.546, 18.006], [1.74, 7.301, 19.885], [2.06, 5.789, 17.891], [4.902, 4.525, 13.133], [8.728, 4.998, 14.901], [8.874, 6.751, 14.195], [1.897, 1.627, 12.884], [6.119, 10.422, 13.435], [3.049, 0.335, 18.432], [7.278, 5.698, 17.941], [6.872, 4.674, 15.231], [8.481, 1.774, 14.556], [4.602, 3.757, 15.935], [4.702, 8.72, 17.853], [0.656, 9.426, 15.549], [5.913, 7.066, 16.081]]}, "structure_after_r2SCAN": {"cell_angstrom": [10.5, 10.5, 29.0], "elements": "O Si Si O O Si Si O O Si O O Si O O O O O Si O O O O O O O O O Si O O Si O O O Si Si O O O Si O O O Si O O Si O O Si Si Si O Si O O O O Si O O Si Si Si O Si Si O O O O O O Hf O Hf Hf O O O O Hf Hf O Hf O O O O O O Hf Hf O O Hf Hf O O Hf O O Hf Hf O O O O Hf Hf O O Hf O O Hf O O O O O Hf O O Hf O Hf O Hf O O O O Hf O O O Hf O O O O Hf O O O Ba Mg O Mg Ba Mg O O Mg O O Ba Ba", "tags": "0111010000010110100011110101010100000000111101111010001110010101110110011122112221212211122212112211221222211112112111221212121112222212112211211111111111111111", "positions_angstrom": [[0.079, 10.281, 7.743], [6.119, 3.805, 15.4], [7.967, 5.538, 10.551], [0.94, 3.458, 9.825], [1.404, 2.57, 7.54], [6.685, 3.091, 9.235], [5.028, 10.358, 7.108], [2.867, 2.865, 5.429], [10.083, 4.404, 7.763], [9.795, 4.608, 6.152], [2.537, 8.238, 8.512], [3.719, 2.392, 11.987], [1.362, 2.436, 5.918], [8.62, 8.321, 11.658], [5.303, 0.392, 11.164], [9.0, 10.304, 5.584], [10.084, 2.738, 11.816], [5.268, 10.115, 8.687], [1.043, 3.939, 8.339], [8.203, 4.44, 5.8], [8.616, 9.184, 9.14], [8.046, 6.797, 9.57], [7.863, 2.389, 10.093], [1.035, 9.213, 10.115], [4.459, 1.349, 6.804], [8.177, 1.172, 12.437], [0.972, 0.906, 5.528], [3.701, 8.953, 10.651], [0.024, 10.211, 6.106], [9.45, 4.959, 10.741], [4.045, 9.175, 6.575], [4.259, 1.614, 10.696], [6.815, 3.069, 7.584], [0.403, 8.743, 5.585], [2.076, 5.134, 7.945], [9.358, 0.05, 8.796], [3.682, 5.298, 8.166], [0.218, 3.483, 5.391], [10.279, 6.094, 5.702], [7.656, 1.917, 5.465], [2.532, 5.871, 11.06], [2.033, 10.323, 12.291], [7.469, 6.02, 12.036], [2.968, 0.824, 10.029], [0.621, 7.326, 6.325], [3.636, 5.341, 9.838], [1.913, 3.999, 15.589], [5.124, 9.562, 10.2], [6.329, 8.553, 10.433], [2.228, 7.192, 6.114], [2.364, 9.932, 10.792], [4.264, 2.882, 6.275], [7.805, 0.562, 6.329], [8.265, 0.832, 7.875], [8.916, 1.734, 11.16], [5.224, 2.533, 9.73], [6.812, 4.597, 9.886], [6.435, 10.212, 6.325], [4.238, 3.925, 7.533], [7.964, 7.428, 12.894], [4.31, 6.599, 7.413], [1.343, 6.657, 10.242], [3.308, 7.849, 7.123], [0.222, 4.065, 11.129], [1.147, 7.865, 9.188], [1.505, 4.737, 11.836], [7.058, 3.302, 6.013], [7.904, 8.266, 10.212], [3.435, 6.408, 12.216], [5.545, 3.432, 5.396], [0.199, 7.421, 7.909], [9.775, 0.788, 10.155], [9.476, 7.615, 19.315], [4.233, 7.735, 19.392], [3.953, 4.196, 21.462], [0.071, 4.199, 22.936], [5.592, 9.515, 18.712], [2.897, 7.767, 17.877], [5.369, 5.951, 20.979], [2.839, 5.946, 21.174], [2.513, 0.695, 22.984], [6.382, 2.679, 14.238], [6.617, 2.445, 22.562], [0.418, 5.894, 18.765], [8.09, 5.946, 21.174], [6.618, 9.445, 22.562], [6.55, 3.194, 16.857], [9.411, 0.629, 19.188], [9.5, 4.272, 19.325], [7.762, 7.694, 22.986], [5.322, 4.199, 22.934], [5.366, 2.449, 20.976], [3.084, 4.374, 17.125], [1.368, 9.444, 22.563], [0.874, 1.524, 14.192], [1.475, 0.716, 19.379], [1.368, 5.945, 22.564], [3.954, 7.696, 21.463], [8.526, 0.715, 15.347], [9.454, 3.719, 14.712], [1.368, 2.445, 22.562], [0.072, 0.699, 22.935], [1.053, 1.546, 17.08], [9.205, 4.196, 21.462], [9.204, 7.698, 21.462], [0.071, 7.7, 22.938], [0.117, 2.45, 20.978], [1.849, 9.433, 17.354], [9.603, 9.312, 17.29], [8.195, 7.698, 17.828], [5.564, 5.959, 18.954], [2.84, 9.445, 21.174], [9.25, 2.574, 17.348], [8.122, 4.276, 17.809], [7.763, 0.695, 22.984], [1.429, 4.032, 18.5], [0.458, 2.768, 15.603], [4.211, 4.287, 19.236], [2.512, 7.693, 22.986], [2.839, 2.448, 21.173], [7.089, 9.267, 17.101], [8.089, 9.447, 21.174], [0.456, 9.523, 18.904], [2.514, 4.195, 22.987], [6.67, 8.162, 13.452], [9.203, 0.697, 21.461], [4.299, 0.64, 19.277], [5.341, 2.484, 18.77], [6.66, 0.898, 18.4], [3.953, 0.697, 21.461], [5.321, 0.7, 22.935], [0.119, 5.95, 20.979], [8.09, 2.447, 21.172], [5.321, 7.699, 22.937], [8.346, 0.499, 17.318], [0.118, 9.449, 20.978], [6.739, 7.818, 19.195], [3.837, 2.46, 17.421], [6.618, 5.945, 22.563], [5.368, 9.449, 20.979], [4.229, 6.12, 17.412], [6.736, 4.154, 19.202], [7.764, 4.195, 22.986], [0.298, 2.316, 18.857], [9.438, 5.899, 17.173], [1.457, 7.696, 19.276], [1.755, 6.213, 17.233], [5.085, 4.572, 12.55], [8.966, 5.513, 15.014], [9.086, 7.144, 13.998], [1.977, 1.696, 12.692], [6.146, 10.632, 13.75], [2.776, 0.752, 17.852], [6.972, 6.061, 17.438], [7.043, 5.078, 14.947], [8.359, 2.256, 14.119], [4.606, 4.394, 15.409], [4.441, 9.041, 17.154], [0.232, 9.635, 14.842], [5.43, 7.075, 15.424]]}, "run_times": ["melt and quench of 2 cells with the learned potential PET-MAD, 64 runs (160 atoms): 2,010 to 4,848 s each on 4 vCPUs (AMD EPYC, Intel Xeon).", "r²SCAN relaxation, 128 runs (160 atoms): 110 to 1,041 s each on 16 vCPUs (AMD EPYC, Intel Xeon).", "HSE06 single point, 4 runs (160 atoms): 398 to 559 s each on 16 vCPUs (AMD EPYC)."]}